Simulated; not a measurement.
{"formula": "Fe6CoAl", "space_group": "P4/mmm", "property": "electric field gradients and quadrupole couplings", "method": {"name": "r²SCAN", "program": "dft", "known_error": "In our tests on 74 crystals, none a known magnet or with a U, 83 quadrupole couplings lay typically 10% from the measured ones, but small ones can be far off, and in four salts with nearly degenerate d orbitals Fe's Mössbauer splittings were mostly 1.6 to 3 times too large."}, "notes": ["The gradients are for atoms at rest. Vzz is the tensor's principal value of largest size. A coupling is the size of eQVzz/h, for the isotope's tabulated quadrupole moment Q (Stone, IAEA, INDC(NDS)-0833, 2021). A site's number counts its element's sites in the structure's order.", "The gradients are those of the magnetic state, whose order, uneven filling of the orbitals or slight distortion can give a site a gradient or an asymmetry that the structure's symmetry forbids. Where it makes a site's atoms differ, the largest is given. An NQR line leaves out the hyperfine field of that order, which would split it.", "The remaining notes are on the crystal's structure and ground state.", "r²SCAN puts the magnetic metals Cr, Fe and Co too low in energy beside many of their compounds, so one that has been made can seem unstable, most of all where that element is among its competing phases.", "r²SCAN can give a metal moments that are too large, or that the real one lacks, and can choose the wrong order."], "caution": "Some of these results are doubtful; see the notes after them.", "structure": {"cell": {"a": 4.067, "c": 5.734}, "sites": [["Fe", "1a", 0, 0, 0], ["Fe", "1d", 0.5, 0.5, 0.5], ["Fe", "4i", 0, 0.5, 0.2605], ["Co", "1b", 0, 0, 0.5], ["Al", "1c", 0.5, 0.5, 0]], "relaxed_in": "r²SCAN", "starting_structure": "a calculated one from the Open Quantum Materials Database"}, "values": {"sites": {"Fe1": {"Vzz_1e21_V_per_m2": -1.78, "asymmetry": 0.0}, "Fe2": {"Vzz_1e21_V_per_m2": 2.45, "asymmetry": 0.0}, "Fe3": {"Vzz_1e21_V_per_m2": -1.68, "asymmetry": 0.31}, "Co": {"Vzz_1e21_V_per_m2": -1.22, "asymmetry": 0.0, "isotope": "59Co", "quadrupole_coupling_size_MHz": 12.4, "highest_NQR_line_MHz": 2.66}, "Al": {"Vzz_1e21_V_per_m2": 0.05, "asymmetry": 0.0, "Vzz_axis": "along c", "isotope": "27Al", "quadrupole_coupling_size_MHz": 0.177, "highest_NQR_line_MHz": 0.053}}}, "ground_state": {"method": "r²SCAN", "program": "dft", "energy_above_hull_meV_per_atom": 23, "magnetic_order": "ferromagnetic"}, "notes_on_the_results": {"notes": ["At Al, a coarser mesh of k-points changes the gradient by 22%.", "By Löwdin's projections, Al's p orbital along the axis of Vzz holds 0.98 electrons, and the two across it 1.00 each on average. These counts move charge from anions to cations, so they compare only between sites with like neighbours, and to about 0.03 electron. In our tests an imbalance of under 0.2 electron followed the gradient poorly.", "At Fe1, Fe2, Fe3 and Co, a coarser mesh of k-points may change the gradient by up to a quarter, or by 0.04 × 10²¹ V/m² where it is small."]}, "run_times": {"this_property": ["r²SCAN single point with electric field gradients, 2 runs (8 atoms, spin-polarised): 23 s (1,936 k-points) and 56 s (3,920 k-points) on 16 vCPUs (AMD EPYC).", "r²SCAN single point (8 atoms, 864 k-points, spin-polarised): 77 s on 4 vCPUs (AMD EPYC).", "Together these used 26 vCPU-minutes."]}}